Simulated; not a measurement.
{"material": "amorphous Ti₅₁Hf₂₆Nb₁₈Al₅", "family": "amorphous metals", "design": {"base": "Ti", "second": "Nb", "second_percent": 18, "third": "Al", "third_percent": 5, "fourth": "Hf", "fourth_percent": 26}, "nominal_atomic_percent": {"Al": 5.0, "Hf": 26.0, "Nb": 18.0, "Ti": 51.0}, "method": "One cell of this glass, which learned potentials quenched from the melt and DFT then relaxed. One cell's values scatter about the glass's. So fast a quench leaves more disorder than a real glass has, and the composition may really crystallise or unmix. VASP then calculated the cells in r²SCAN at one k-point, without spin. A cell counts as relaxed if no force is over 0.15 eV/Å. For the moduli, our DFT code relaxed the atoms of this cell further, to a tolerance of 0.01 eV/Å, in r²SCAN at one k-point, at VASP's volume and with spin treated as in VASP. No atom moved by more than 0.03 Å. Our DFT code then relaxed the atoms again under each of six strains, at ±1%. A cell gives no moduli if an atom then moves by over 0.15 Å. One k-point is coarse for a metal, so a finer mesh could move the moduli either way. The moduli are Voigt's averages, an upper bound. Neighbours are counted within the mean of their solid-angle shells, and their means are over the atoms. The mean bond length averages each kind of bond's median. The formation energy is from the elements' crystals and molecules, whose runs had their own cutoff and k-meshes, with no correction.", "check_against_measurements": {"summary": "Against measurements on amorphous metals, this method's mean error, and its root-mean-square error in a change, were: density 3% high and 9% (31 cases); Young's modulus 9% low and 17% (58 cases, and 2 with no value). Over amorphous materials of all sorts, they were 1% high and 2% for 50 bond lengths, and 1% high and 13% for 53 coordination numbers. No formation energy or thermal conductivity was compared. Magnetisations were compared almost only for alloys rich in Fe, Co and Ni. The spins start parallel, so a dilute alloy can keep a moment here and really be no ferromagnet, as Co₄₅Y₅₅ did, with 0.12 T. Moduli for which DFT relaxed the atoms under strain, as here, weren't compared with measurements. In those that were, a learned potential proposed how the atoms shift, which relaxes them less fully, and so gives stiffer values. So this record's method is probably further below measured moduli, on average, than that comparison shows.", "properties": {"density": {"bar": "missed, with an error in a change of 9%, against a bar of 5.5% and 80% for predicting no change", "least_change_taken_as_resolved": "10%"}, "Young's modulus": {"bar": "unchecked", "least_change_taken_as_resolved": "22%"}}}, "atoms_in_the_cell": {"Al": 5, "Hf": 27, "Nb": 19, "Ti": 53}, "density_g_per_cm3": 7.885, "youngs_modulus_gpa": 74.792, "mean_coordination": 12.385, "mean_bond_length_angstrom": 2.988, "formation_energy_ev_per_atom": 0.098, "bulk_modulus_gpa": 114.824, "shear_modulus_gpa": 26.876, "failures": [], "structure_from_the_learned_potential": {"cubic_cell_side_angstrom": 12.506, "positions_angstrom": {"Al": [[0.849, 10.371, 1.173], [10.325, 2.648, 7.972], [1.892, 1.55, 9.862], [11.375, 7.716, 10.052], [9.824, 4.061, 2.383]], "Hf": [[5.985, 12.475, 8.35], [8.844, 1.325, 2.59], [4.702, 4.716, 1.299], [8.212, 8.247, 6.413], [1.241, 6.079, 10.622], [3.752, 1.506, 1.077], [4.644, 2.707, 9.103], [5.959, 6.78, 7.947], [4.312, 11.02, 0.526], [10.236, 2.27, 12.431], [9.231, 11.762, 11.604], [12.224, 5.028, 3.686], [7.191, 6.358, 12.317], [3.508, 1.575, 4.106], [5.914, 1.517, 5.729], [10.052, 5.538, 11.703], [10.826, 7.445, 7.21], [10.491, 9.817, 1.612], [1.508, 12.145, 5.685], [7.369, 10.073, 1.033], [5.025, 7.158, 3.041], [7.846, 8.225, 3.423], [8.623, 7.057, 9.432], [10.604, 10.195, 8.962], [12.475, 4.691, 0.651], [8.753, 5.031, 7.189], [9.963, 6.878, 1.76]], "Nb": [[9.006, 3.485, 10.19], [11.132, 0.036, 4.102], [0.227, 10.328, 3.82], [0.666, 7.312, 5.308], [3.807, 10.365, 10.104], [1.132, 6.838, 7.835], [4.427, 5.905, 11.162], [3.176, 12.191, 8.222], [5.412, 10.048, 3.177], [11.844, 4.705, 6.532], [4.394, 11.441, 5.668], [0.75, 2.373, 4.802], [2.404, 6.313, 0.727], [6.541, 11.137, 10.98], [9.529, 5.979, 4.585], [4.413, 0.633, 10.982], [11.876, 2.289, 2.417], [12.147, 3.251, 10.384], [2.833, 8.735, 2.053]], "Ti": [[8.941, 0.136, 8.513], [7.303, 1.406, 10.493], [2.388, 6.15, 3.52], [6.713, 4.743, 9.737], [0.585, 11.727, 8.72], [7.907, 3.545, 4.664], [3.541, 5.323, 8.605], [5.385, 9.68, 7.937], [12.257, 7.738, 0.062], [7.392, 5.374, 2.562], [1.268, 0.411, 2.442], [7.017, 10.981, 5.946], [2.784, 9.09, 4.604], [5.543, 3.122, 11.725], [4.412, 4.388, 4.212], [5.251, 4.131, 6.728], [6.663, 0.603, 0.541], [8.766, 0.684, 5.587], [6.161, 8.388, 10.479], [4.97, 8.18, 0.357], [2.029, 3.457, 2.294], [7.901, 9.982, 8.868], [2.715, 9.436, 7.221], [7.499, 2.563, 7.913], [10.532, 2.788, 5.067], [6.079, 2.571, 2.696], [9.163, 8.768, 11.572], [0.418, 1.953, 7.579], [3.665, 6.684, 6.108], [9.87, 10.724, 6.153], [6.713, 5.964, 5.117], [1.09, 9.255, 9.506], [11.208, 5.187, 9.037], [3.451, 7.795, 9.369], [1.846, 11.771, 11.494], [11.363, 12.423, 1.15], [11.412, 0.772, 10.136], [2.753, 3.656, 11.621], [11.246, 0.325, 6.86], [5.489, 8.669, 5.469], [0.201, 7.878, 2.636], [8.647, 11.061, 3.636], [0.706, 1.734, 12.482], [2.363, 8.781, 11.875], [11.849, 10.523, 11.432], [1.521, 3.989, 8.564], [12.499, 9.75, 6.647], [10.636, 8.599, 4.414], [2.034, 4.601, 5.836], [3.064, 2.08, 6.859], [6.073, 12.501, 3.296], [2.981, 11.349, 3.154], [7.796, 3.472, 0.512]]}}, "structure_relaxed_by_dft": {"cubic_cell_side_angstrom": 12.492, "positions_angstrom": {"Al": [[0.867, 10.575, 1.23], [10.136, 2.556, 7.626], [1.873, 1.523, 9.824], [11.39, 7.443, 9.901], [9.823, 4.135, 2.322]], "Hf": [[5.954, 12.369, 8.379], [8.814, 1.387, 2.646], [4.551, 4.739, 1.391], [8.098, 8.204, 6.421], [1.239, 5.999, 10.667], [3.867, 1.563, 1.169], [4.686, 2.688, 9.118], [5.95, 6.635, 7.81], [4.28, 11.096, 0.659], [10.211, 2.199, 12.4], [9.193, 11.745, 11.547], [12.248, 5.094, 3.689], [7.228, 6.306, 12.335], [3.543, 1.467, 4.178], [5.949, 1.523, 5.776], [10.149, 5.356, 11.683], [10.768, 7.407, 7.095], [10.506, 9.801, 1.523], [1.525, 12.137, 5.725], [7.417, 10.03, 1.042], [5.095, 7.371, 2.597], [7.832, 8.24, 3.414], [8.689, 6.891, 9.363], [10.553, 10.033, 9.037], [0.163, 4.853, 0.776], [8.693, 5.043, 7.043], [9.968, 6.919, 1.686]], "Nb": [[9.027, 3.316, 10.145], [11.14, 0.219, 4.073], [0.086, 10.395, 3.858], [0.682, 7.359, 5.305], [3.928, 10.296, 10.191], [1.052, 6.752, 7.883], [4.585, 5.91, 11.251], [3.046, 11.953, 8.25], [5.48, 10.151, 3.222], [11.794, 4.712, 6.41], [4.423, 11.475, 5.833], [0.748, 2.341, 4.788], [2.48, 6.59, 0.667], [6.544, 11.001, 11.061], [9.513, 6.043, 4.489], [4.346, 0.687, 11.018], [11.883, 2.395, 2.275], [12.404, 3.332, 10.821], [2.723, 8.809, 2.205]], "Ti": [[9.002, 0.139, 8.482], [7.195, 1.391, 10.434], [2.529, 6.264, 3.51], [6.74, 4.731, 9.795], [0.398, 11.715, 8.789], [7.83, 3.606, 4.643], [3.56, 5.342, 8.739], [5.356, 9.571, 7.822], [12.151, 7.827, 12.438], [7.359, 5.341, 2.459], [1.29, 0.558, 2.571], [7.016, 10.861, 5.922], [2.627, 9.278, 4.822], [5.534, 3.153, 11.78], [4.238, 4.212, 4.185], [5.126, 4.116, 6.676], [6.75, 0.566, 0.553], [8.741, 0.731, 5.638], [6.409, 8.19, 10.268], [5.02, 8.497, 12.367], [2.086, 3.418, 2.412], [7.909, 9.98, 8.836], [2.713, 9.158, 7.373], [7.409, 2.621, 7.924], [10.508, 2.814, 4.856], [6.106, 2.629, 2.676], [9.203, 8.713, 11.521], [0.33, 2.067, 7.57], [3.615, 6.638, 6.178], [9.748, 10.67, 6.302], [6.34, 5.949, 4.796], [1.033, 9.251, 9.589], [11.214, 4.852, 8.909], [3.463, 7.767, 9.613], [1.878, 11.702, 11.366], [11.241, 12.446, 1.223], [11.361, 1.04, 10.008], [2.777, 3.596, 11.656], [11.3, 0.203, 6.743], [5.366, 8.552, 5.285], [0.173, 7.934, 2.616], [8.768, 11.065, 3.611], [0.934, 1.579, 0.033], [2.263, 8.946, 11.931], [11.851, 10.694, 11.431], [1.503, 3.939, 8.568], [0.059, 9.737, 6.674], [10.579, 8.631, 4.394], [2.056, 4.542, 5.907], [3.097, 1.95, 6.939], [6.144, 0.033, 3.329], [2.971, 11.304, 3.303], [7.815, 3.391, 0.473]]}}, "run_times": ["tight r²SCAN relaxation in our DFT code, 6 runs (96 to 104 atoms): 48 to 117 s each on 16 vCPUs (AMD EPYC, Intel Xeon).", "r²SCAN relaxations in our DFT code at a strain of each sign, 18 runs (96 to 104 atoms): 85 to 403 s each on 16 vCPUs (AMD EPYC, Intel Xeon)."]}